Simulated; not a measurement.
{"formula": "Sr5As2P6", "space_group": "C2/m", "property": "spin–orbit splittings at the band edges", "method": {"name": "r²SCAN with spin–orbit coupling", "program": "dft", "known_error": "In our tests on 11 semiconductors with no atom heavier than tellurium, r²SCAN's split-off energies were typically 5% under the measured ones (in Carrier and Wei, arXiv:cond-mat/0403409), while its gaps are usually too narrow, and its spin splittings have had only one test against measurement (Sakano et al., arXiv:1205.3005)."}, "notes": ["The bands, and so the gap, were made self-consistent with spin–orbit coupling, with no atom moved.", "The crystal has an inversion, which with time reversal keeps every level twofold, so no band's spins are split.", "Coordinates of k are in the reciprocal axes of the conventional cell.", "The remaining notes are on the crystal's structure and ground state.", "The gap in r²SCAN+rVV10 is typically 20 to 30% too narrow, by our tests."], "values": {"r²SCAN_gap_without_the_coupling_eV": 1.31, "r²SCAN_gap_with_the_coupling_eV": 1.31, "valence_top_at": "near k = (0.63, 0, −0.38)", "conduction_bottom_at": "zone-boundary point k = (0, 0, 0.5)", "valence_spin_splitting_meV": 0, "valence_spin_splitting_coefficient_α_eV_Å": 0, "conduction_spin_splitting_meV": 0, "conduction_spin_splitting_coefficient_α_eV_Å": 0}, "structure": {"cell": {"a": 7.299, "b": 12.474, "c": 7.862, "beta": 107.91}, "sites": [["Sr", "2a", 0, 0, 0], ["Sr", "4g", 0, 0.3209, 0], ["Sr", "4h", 0, 0.1686, 0.5], ["As", "4i", 0.2811, 0, 0.7417], ["P", "4i", 0.4426, 0, 0.3401], ["P", "8j", 0.225, 0.3533, 0.7351]], "relaxed_in": "r²SCAN+rVV10", "starting_structure": "a calculated one, made by putting other elements into a structure from the Materials Project or the Crystallography Open Database and relaxing it with the learned potential PET-OMat"}, "ground_state": {"method": "r²SCAN+rVV10", "program": "dft", "energy_above_hull_meV_per_atom": 12, "magnetic_order": "none"}, "notes_on_the_results": {"notes": ["Without the coupling, neither edge is a threefold level that lies clear of the other bands, so no split-off energy is given."]}, "run_times": {"this_property": ["r²SCAN single point, 2 runs (13 atoms): 9 s (30 k-points) and 21 s (5×5×5 k-mesh) on 4 vCPUs (AMD EPYC).", "r²SCAN single point with band energies (13 atoms, 30 k-points, bands at 70 k-points): 11 s on 16 vCPUs (AMD EPYC).", "r²SCAN single point with band energies, 2 runs (13 atoms, 30 k-points): 14 s (bands at 11 k-points) and 15 s (bands at 27 k-points) on 4 vCPUs (AMD EPYC).", "r²SCAN+SOC single point with band energies (13 atoms, 30 k-points, with a search for the band edges over many further k-points): 20 s on 16 vCPUs (AMD EPYC).", "Together these used 12 vCPU-minutes."]}}